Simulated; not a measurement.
{"title": "HCl breaking the Si–Si back bond of (*Si)₂(*SiH)SiH, on Si(100)-(2×1), with one H on each dimer atom (doped with P)", "sort": "cleavage of a back bond", "process": "chemical etching, by neutral molecules or atoms in a vacuum, with no ions, light or solvent", "equation": "(*Si)₂(*SiH)SiH + HCl(g) → (*Si)(*SiH)SiHCl + *SiH", "notation": "A star marks an atom that is bound to the rest of the solid, a dot a dangling bond, and (g) one molecule or atom in the gas.", "surface": "Si(100)-(2×1), with one H on each dimer atom. P took the place of one Si atom below the surface, two bonds from the reacting atom. The cell is neutral.", "molecules": ["HCl, hydrogen chloride"], "series": [{"series": "A molecule breaks one of a surface atom's bonds (the proton's relay: none; the surface: Si(100)-(2×1), with one H on each dimer atom; the site: 1; the bond: to *Si (a back bond); the atom's end groups: H; the atom's bonds to the solid: 3; the dopant: P)", "what_changes": "the etchant", "here": "HCl"}, {"series": "A molecule breaks one of a surface atom's bonds (the etchant: HCl; the proton's relay: none; the surface: Si(100)-(2×1), with one H on each dimer atom; the site: 1; the atom's end groups: H; the atom's bonds to the solid: 3; the dopant: P; the kind of bond: one to the solid)", "what_changes": "the bond", "here": "to *Si (a back bond)"}, {"series": "A molecule breaks one of a surface atom's bonds (the etchant: HCl; the proton's relay: none; the surface: Si(100)-(2×1), with one H on each dimer atom; the site: 1; the bond: to *Si (a back bond); the atom's end groups: H; the atom's bonds to the solid: 3)", "what_changes": "the dopant", "here": "P"}], "method": {"slab": "The slab was cut from the bulk crystal, with 7 atomic layers and an H-capped back. The lowest 2 layers and their H are held. For this record DFT relaxed all but the 32 held atoms of the slab's 80 (Si₅₅PH₂₄), in a periodic cell of 10.87 by 10.87 Å at 90° (1.18 nm²) that is 25 Å high. The cell's sides and the held atoms' places were set beforehand, with our DFT code, another plane-wave PAW code.", "dft": "Plane-wave PAW DFT in VASP 6.6.1, with a cutoff of 500 eV, a 2×2 mesh of k-points shifted from Γ by 0.5 and 0.5 of a step, Gaussian smearing of 0.01 eV and a dipole correction. Each gas is one molecule in a box, at the same cutoff. The PAW datasets are VASP's Cl_h, H_GW, P_h and Si, whose projectors are applied in real space on slabs. Structures were converged on r²SCAN+rVV10's own forces, to 0.03 eV/Å unless a doubt says otherwise, by our optimiser, in which a learned potential only chooses the next point. A few later relaxations took BFGS steps instead. Each energy is then a single point from a fresh start, with its total moment held at a whole number. Where a closed shell on a slab had orbitals that polarise easily, or a narrow gap, a start with opposed moments was tried too, and a triplet if that won, if the gap was narrow or, in r²SCAN+rVV10, if one atom had filled and empty levels close together. A molecule with a small gap was tried at other total moments. Other methods began from r²SCAN+rVV10's moments, and on a slab kept an open shell's total. The lowest state is given, and that search can miss a lower one. The values in HSE06-D3(BJ), rev-vdW-DF2 and RPBE are such single points on r²SCAN+rVV10's structures, and not those methods' own minima or saddles. RPBE has no dispersion term, so can put a state that dispersion binds, as it does a large adsorbed molecule, far too high. Short launches in RPBE start each run, seed its spins, and print the charges of r²SCAN+rVV10's orbitals, which they then hold still. Their energies and forces, of which VASP can warn, aren't used. HSE06's exact exchange is on VASP's coarser grid (PRECFOCK = Fast), which by an estimate puts about 1% of such cases off by 0.02 to 0.05 eV, or over 10% of a small value.", "search": "Paths were searched with the potential PET-MAD (PET-MAD-S 1.6, learned from r²SCAN without spin), with D3(BJ) added. From 2 choices of reacting atoms it relaxed 103 poses with the bonds half made, tried to climb from 12 of them to saddles, and drove the bonds from 26 other starts, and found 5 paths, repeats included. 2 of the lowest paths were then tried in DFT. The record gives one that runs downhill from the gas if there is one, and otherwise the lowest, preferring those without side reactions. Each saddle has a negative curvature in DFT, and was followed down on both sides. A lower path, or another reaction altogether, may exist. Any barrier between the gas and the path's start wasn't searched for in DFT. Beside those counts, a second search from 28 new starts, with another learned potential, offered DFT one further path. The lowest product was also sought by a second search, from new starts.", "zero_point_terms": "They are harmonic, from the vibrations of 12 atoms at and around the reacting bonds, with all the others held. DFT's are from central differences of 0.03 Å, which soften the turning of an X–H, so that a free H₂'s or HF's reads up to about 200i cm⁻¹. "}, "known_errors": ["Where 17 saddles from the same search were set against experiments, mostly for small molecules on silicon and metals, r²SCAN+rVV10's energy from the gas was off by 0.38 eV on average (70% of their mean size), and too low in 16. Against seven measured activation energies of eliminations from silanes, halodisilanes and germanes in the gas, r²SCAN+rVV10 with zero-point terms was off by 0.18 eV on average (8%), and missed our mark on the changes between like reactions (0.28 eV off, or about 100% of their mean size). On those molecules ωB97M-V (7%) and CCSD(T) (5%) met our marks. The highest step of one atom's removal didn't predict the measured activation energies of eight whole etches of Si and SiO₂, and missed our mark. Three of those, all by halogens or their atoms, had a stage for which no path to a stable product was found, and the other five were off by 0.8 eV on average (about 80%). These checks, and any counts of repeated searches, are from calculations in our DFT code, another code. The quickest 26 of 28 steps that were searched afresh in both codes had the same sort of outcome, though in one a search found only a part of the path. Their r²SCAN+rVV10 barriers and other energies differed by a mean 0.018 eV (under 2%), and by at most 0.05 eV but for two reaction energies (0.13 and 0.28 eV), whose searches probably found different products. The other 2 weren't compared.", "In a random 44 steps with a whole barrier, a harder search from another seed moved that by a mean 0.04 eV (3%), and lowered no highest saddle by over 0.05 eV, but in two it found only a barrier 0.3 or 0.5 eV (5 or 48%) higher. Of eight with a partial or stray path, it lowered one by 1.05 eV (75% of those barriers' mean). Of 11 with no barrier, it gave a saddle in one. ", "Energies are electronic ones, extrapolated to no smearing, with no zero-point, thermal or entropy terms and no spin–orbit coupling. They hold for this slab and coverage, and the slab's size wasn't varied for this case.", "One dopant atom in so small a slab is very heavy doping (about 2% of its Si atoms), with no depletion layer. Where its carrier leaves the band for the reacting site, the k-mesh is coarse: in our DFT code a finer one lowered two such barriers on B-doped Si by 0.09 eV (6%). "], "doubts": ["This is the flat monohydride, whereas a wafer that was last cleaned in HF is rougher and richer in H.", "Some of these results are doubtful; see the notes after them."], "reacting_bonds": {"mechanism_searched": "The reacting Si atom gains Cl, and the Si atom from which it parts gains H.", "site_and_mechanism": "directly", "bonds_to_form": ["Si49–Cl81", "Si41–H82"], "bonds_to_break": ["Cl81–H82", "Si49–Si41"]}, "outcome": "Two saddles were found on the path.", "values": [{"quantity": "barrier, with further reactions", "definition": "The energy of saddle 1 less that of the adsorbed complex. It's the path's largest rise from a minimum to a later saddle. The path itself starts 0.04 eV above the latter, and no barrier between those two was calculated. It isn't that of the equation as written, since other bonds have changed too (in saddle 1, Si50–H82 formed, and Si41–Si50 parted or parting).", "eV": {"r²SCAN+rVV10": 1.34, "HSE06-D3(BJ)": 1.45, "rev-vdW-DF2": 1.21, "RPBE": 1.51}, "agreement": "The slab's 3 methods with dispersion span 0.24 eV, or 18% of r²SCAN+rVV10's value.", "zero_point_term_to_add_eV": {"r²SCAN+rVV10": -0.07}}, {"quantity": "saddle's energy from the gas, with further reactions", "definition": "The energy of saddle 1 less that of the reactants apart. It's negative where the saddle lies below the gas's level. It isn't that of the equation as written, since other bonds have changed too (in saddle 1, Si50–H82 formed, and Si41–Si50 parted or parting).", "eV": {"r²SCAN+rVV10": 1.14, "HSE06-D3(BJ)": 1.21, "rev-vdW-DF2": 1.01, "RPBE": 1.65}, "agreement": "The slab's 3 methods with dispersion agree on the sign, and span 0.20 eV, or 18% of r²SCAN+rVV10's value. RPBE, without dispersion, has the same sign as r²SCAN+rVV10.", "zero_point_term_to_add_eV": {"r²SCAN+rVV10": -0.04}}, {"quantity": "reverse barrier, with further reactions", "definition": "The energy of saddle 1 less that of intermediate 1. It's the largest such rise on the way back from the path's end. It isn't that of the equation as written, since other bonds have changed too (in saddle 1, Si50–H82 formed, and Si41–Si50 parted or parting; in intermediate 1, Si41–Si50 parted).", "eV": {"r²SCAN+rVV10": 0.94, "HSE06-D3(BJ)": 0.9, "rev-vdW-DF2": 0.8, "RPBE": 0.91}, "agreement": "The slab's 3 methods with dispersion span 0.14 eV, or 15% of r²SCAN+rVV10's value.", "zero_point_term_to_add_eV": {"r²SCAN+rVV10": -0.05}}, {"quantity": "largest rise, with further reactions", "definition": "Each method's own largest rise from one state to a later one, between the reactants and the products, among the states that it calculated. In r²SCAN+rVV10 it's from the adsorbed complex to saddle 1. It isn't that of the equation as written, since other bonds have changed too (in saddle 1, Si50–H82 formed, and Si41–Si50 parted or parting).", "eV": {"r²SCAN+rVV10": 1.34, "HSE06-D3(BJ)": 1.45, "rev-vdW-DF2": 1.21, "RPBE": 1.65}, "agreement": "The slab's 3 methods with dispersion span 0.24 eV, or 18% of r²SCAN+rVV10's value.", "zero_point_term_to_add_eV": {"r²SCAN+rVV10": -0.07}}, {"quantity": "adsorption energy", "definition": "The energy of the adsorbed complex less that of the reactants apart. It's negative where the gas binds, before it reacts. Only places near the reacting sites were searched.", "eV": {"r²SCAN+rVV10": -0.2, "HSE06-D3(BJ)": -0.24, "rev-vdW-DF2": -0.2, "RPBE": 0.15}, "agreement": "The slab's 3 methods with dispersion agree on the sign, and span 0.04 eV, or 20% of r²SCAN+rVV10's value. RPBE, without dispersion, has the opposite sign to r²SCAN+rVV10.", "zero_point_term_to_add_eV": {"r²SCAN+rVV10": 0.03}}, {"quantity": "reaction energy, with further reactions", "definition": "The energy of the path's end less that of the reactants apart. It's negative where the step releases energy. The product is the minimum in which this path ends, and may not be the lowest. It isn't that of the equation as written, since other bonds have changed too (in the path's end, Si50–H82 formed, and Si41–Si50 parted).", "eV": null, "withheld_because": ["The path's end isn't the equation's product, since Si49–Si41 formed again as it relaxed."]}, {"quantity": "reaction energy to the lowest product found"}], "notes": ["No rate is given, since the barrier or the vibrations that were calculated don't support one.", "HSE06-D3(BJ)'s values, and any that build on them, are less sure for the surface before the step, saddle 1, intermediate 1, saddle 2 and the adsorbed complex, where r²SCAN+rVV10's gap is under 0.3 eV, since exact exchange on so few k-points can open a false gap."], "states": {"about": "All of these are r²SCAN+rVV10's, unless a key names another method. An atom's number is its place in the cell, and a bonded neighbour is any atom within about 1.3 times the sum of the covalent radii, which at a saddle can be a mere contact. Energies count from the surface before the step, with any arriving gas far away. An imaginary wavenumber is from DFT's curvature along a direction that the optimiser's model gave, so its size is roughly a lower limit. Stiff vibrations are the harmonic ones above 1300 cm⁻¹, of the atoms around the reacting bonds alone. An atom's moment is that within its Voronoi cell. A slab's gap and edges are those of the whole thin slab at its k-points, surface states and underside included, so they aren't the material's own. Those points omit Γ, so they can overstate even the slab's gap, and serve only to compare states. Where a molecule has no bound empty level, its LUMO is a state of its box. The dipole is the whole cell's, and is positive where its positive end is on top. Bader's charges are left out where their basins were doubtful, and on a slab with covalent bonds between like atoms, where their signs can mislead. Hirshfeld's are on another scale, and are usually several times smaller. ", "in_order": [{"state": "the surface before the step", "is": "a minimum", "lengths_Å": {"Si49–Si41": 2.35}, "stiff_vibrations_per_cm": [2155, 2158, 2163], "bonded_neighbours_Å": {"Si41": "P37 2.30, Si50 2.35, Si49 2.35, Si34 2.38", "Si49": "H73 1.49, Si48 2.34, Si41 2.35, Si52 2.39"}, "hirshfeld_charges_e": {"Si41": 0.04, "Si49": 0.07}, "moments_muB": {"cell": 1.0}, "gap_eV": {"r²SCAN+rVV10": 0.0, "HSE06-D3(BJ)": 0.0}, "dipole_e_Å": 0.07}, {"state": "the arriving gas", "is": "a molecule of HCl", "lengths_Å": {"Cl81–H82": 1.28}, "stiff_vibrations_per_cm": [2979], "bonded_neighbours_Å": {"Cl81": "H82 1.28", "H82": "Cl81 1.28"}, "hirshfeld_charges_e": {"Cl81": -0.11, "H82": 0.11}, "homo_lumo_gap_eV": {"r²SCAN+rVV10": 7.79, "HSE06-D3(BJ)": 8.3}}, {"state": "the adsorbed complex", "is": "a minimum off the path, the lowest that was found with the gas whole, which may lie at another site", "energy_eV": -0.2, "lengths_Å": {"Cl81–H82": 1.29, "H82–H80": 1.77, "H82–Si56": 2.86}, "stiff_vibrations_per_cm": [2158, 2160, 2178, 2764], "bonded_neighbours_Å": {"Si56": "H80 1.50, Si47 2.35, Si48 2.35, Si51 2.40", "H80": "Si56 1.50", "Cl81": "H82 1.29", "H82": "Cl81 1.29"}, "hirshfeld_charges_e": {"Si56": 0.07, "H80": -0.07, "Cl81": -0.06, "H82": 0.08}, "moments_muB": {"cell": 1.0}, "gap_eV": {"r²SCAN+rVV10": 0.0, "HSE06-D3(BJ)": 0.0}, "dipole_e_Å": 0.0}, {"state": "the path's start", "is": "a minimum", "energy_eV": -0.16, "lengths_Å": {"Si49–Cl81": 4.09, "Si41–H82": 3.59, "Cl81–H82": 1.29, "Si49–Si41": 2.35}}, {"state": "saddle 1", "is": "a saddle", "energy_eV": 1.14, "lengths_Å": {"Si49–Cl81": 3.47, "Si41–H82": 1.66, "Cl81–H82": 1.95, "Si49–Si41": 2.34}, "angles_deg": {"H82–Cl81–Si49": 60, "Si41–Si49–Cl81": 56, "Cl81–H82–Si41": 107, "Si49–Si41–H82": 97}, "imaginary_wavenumber_per_cm": 494, "stiff_vibrations_per_cm": [1480, 2164, 2187, 2214], "bonded_neighbours_Å": {"Si41": "H82 1.66, Si49 2.34, Si34 2.38, Si50 2.77, P37 2.36", "Si49": "H73 1.48, Si41 2.34, Si48 2.34, Si52 2.38", "Cl81": "none", "H82": "Si41 1.66, Si50 1.70"}, "hirshfeld_charges_e": {"Si41": 0.12, "Si49": 0.07, "Cl81": -0.22, "H82": -0.04}, "moments_muB": {"cell": 1.0}, "gap_eV": {"r²SCAN+rVV10": 0.0, "HSE06-D3(BJ)": 0.0}, "dipole_e_Å": -0.18, "other_bonds_since_the_reactants": "Si50–H82 formed"}, {"state": "intermediate 1", "is": "a minimum", "energy_eV": 0.2, "lengths_Å": {"Si49–Cl81": 3.41, "Si41–H82": 1.58, "Cl81–H82": 2.76, "Si49–Si41": 2.33}, "stiff_vibrations_per_cm": [1598, 2161, 2169, 2210], "bonded_neighbours_Å": {"Si41": "H82 1.58, Cl81 2.13, Si49 2.33, Si34 2.38", "Si49": "H73 1.49, Si48 2.33, Si41 2.33, Si52 2.38", "Cl81": "Si41 2.13", "H82": "Si41 1.58, Si50 1.71"}, "hirshfeld_charges_e": {"Si41": 0.14, "Si49": 0.06, "Cl81": -0.09, "H82": -0.09}, "moments_muB": {"cell": 1.0, "Si50": 0.28, "Si41": 0.12}, "gap_eV": {"r²SCAN+rVV10": 0.28, "HSE06-D3(BJ)": 0.48}, "dipole_e_Å": -0.09, "other_bonds_since_the_reactants": "Si41–Cl81 and Si50–H82 formed, and P37–Si41 and Si41–Si50 parted"}, {"state": "saddle 2", "is": "a saddle", "energy_eV": 0.97, "lengths_Å": {"Si49–Cl81": 2.23, "Si41–H82": 1.82, "Cl81–H82": 3.01, "Si49–Si41": 2.43}, "angles_deg": {"H82–Cl81–Si49": 70, "Si41–Si49–Cl81": 81, "Cl81–H82–Si41": 73, "Si49–Si41–H82": 91}, "stiff_vibrations_per_cm": [1517, 2029, 2146, 2186], "bonded_neighbours_Å": {"Si41": "H82 1.82, P37 2.30, Si34 2.36, Si49 2.43", "Si49": "H73 1.51, Cl81 2.23, Si48 2.34, Si41 2.43, Si52 2.47", "Cl81": "Si49 2.23", "H82": "Si50 1.57, Si41 1.82"}, "hirshfeld_charges_e": {"Si41": 0.07, "Si49": 0.09, "Cl81": -0.14, "H82": -0.09}, "moments_muB": {"cell": 1.0, "Si41": 0.32}, "gap_eV": {"r²SCAN+rVV10": 0.29, "HSE06-D3(BJ)": 0.5}, "dipole_e_Å": -0.26, "other_bonds_since_the_reactants": "Si50–H82 formed, and Si41–Si50 parted"}, {"state": "the path's end", "is": "a minimum", "lengths_Å": {"Si49–Cl81": 2.11, "Si41–H82": 1.87, "Cl81–H82": 2.93, "Si49–Si41": 2.71}, "stiff_vibrations_per_cm": [1529, 2002, 2154, 2183], "bonded_neighbours_Å": {"Si41": "H82 1.87, P37 2.31, Si34 2.36, Si49 2.71", "Si49": "H73 1.52, Cl81 2.11, Si48 2.35, Si52 2.40, Si41 2.71", "Cl81": "Si49 2.11", "H82": "Si50 1.56, Si41 1.87"}, "hirshfeld_charges_e": {"Si41": 0.05, "Si49": 0.11, "Cl81": -0.11, "H82": -0.09}, "moments_muB": {"cell": 1.0, "Si41": 0.32}, "gap_eV": {"r²SCAN+rVV10": 0.34, "HSE06-D3(BJ)": 0.54}, "dipole_e_Å": -0.21, "other_bonds_since_the_reactants": "Si50–H82 formed, and Si41–Si50 parted"}]}, "structures": {"about": "Positions in Å of the reacting groups and the atoms that hold them, with the vacuum along +z. The minima and saddles are r²SCAN+rVV10's. The slab is periodic in its plane, so two bonded atoms may be printed a cell apart.", "the path's start": "Si34 2.71 8.16 12.45; P37 5.43 5.44 12.15; Si41 4.17 6.69 13.62; Si48 1.43 3.99 13.69; Si49 3.24 4.91 14.85; Si50 5.96 7.62 14.82; Si52 4.94 3.23 14.83; H73 2.94 5.35 16.23; Cl81 2.65 8.14 17.27; H82 3.89 8.04 16.93", "saddle 1": "Si34 2.68 8.18 12.44; P37 5.43 5.48 12.20; Si41 4.00 6.63 13.67; Si48 1.42 3.98 13.68; Si49 3.22 4.81 14.92; Si50 6.20 7.69 14.97; Si52 4.94 3.18 14.84; H73 2.92 5.21 16.31; Cl81 2.90 8.12 15.92; H82 4.50 7.55 14.96", "saddle 2": "Si34 2.69 8.16 12.42; P37 5.43 5.45 12.18; Si41 3.76 6.35 13.48; Si48 1.43 3.98 13.74; Si49 3.01 4.85 15.24; Si50 6.27 7.74 15.18; Si52 4.91 3.29 14.91; H73 2.74 4.23 16.58; Cl81 2.30 6.78 16.09; H82 4.90 7.19 14.63", "the path's end": "Si34 2.72 8.16 12.42; P37 5.41 5.47 12.18; Si41 3.68 6.27 13.48; Si48 1.42 3.97 13.77; Si49 3.00 4.51 15.42; Si50 6.21 7.70 15.16; Si52 4.98 3.23 14.94; H73 2.58 3.59 16.55; Cl81 2.82 6.26 16.58; H82 4.85 7.12 14.66"}, "notes_on_the_results": {"doubts": ["By intermediate 1, P37–Si41 and Si41–Si50 parted too. The equation doesn't show that, and the energies include it.", "By the path's end, Si50–H82 formed too. The equation doesn't show that, and the energies include it.", "In the surface before the step, the path's start, saddle 1 and the adsorbed complex the slab has no gap over its k-points, as where a carrier spreads through it, so its total moment is only the one that was imposed. "]}, "run_times": ["r²SCAN+rVV10 relaxation in VASP, with the learned potential PET-MAD choosing the steps (80 atoms): 1,114 s on 16 vCPUs (AMD EPYC).", "r²SCAN+rVV10 single point in VASP, after a rough start in RPBE, 13 runs (80 to 82 atoms): 270 to 564 s each on 32 vCPUs (AMD EPYC, Intel Xeon).", "search for the step's paths with the learned potential PET-MAD and D3(BJ) (82 atoms): 5,177 s on 16 vCPUs (AMD EPYC).", "starts for a second search with the learned potential PET-MAD and D3(BJ) (82 atoms): 204 s on 8 vCPUs (AMD EPYC).", "searches for saddles and their ends with a learned potential, and not DFT (82 atoms): 79 s on one shared H100.", "single points on a second search's paths with the learned potential PET-MAD and D3(BJ) (82 atoms): 46 s on 4 vCPUs (AMD EPYC).", "r²SCAN+rVV10 relaxation in VASP, with the learned potential PET-MAD choosing the steps, 6 runs (80 to 82 atoms): 409 to 801 s each on 32 vCPUs (AMD EPYC).", "r²SCAN+rVV10 relaxation of a molecule in VASP, with the learned potential PET-MAD choosing the steps (2 atoms): 57 s on 8 vCPUs (AMD EPYC).", "r²SCAN+rVV10 single point of a molecule in VASP, after a rough start in RPBE (2 atoms): 91 s on 8 vCPUs (AMD EPYC).", "r²SCAN+rVV10 search for saddles and their ends in VASP, with the learned potential PET-MAD choosing the steps (82 atoms): 29,105 s on 32 vCPUs (AMD EPYC).", "search for the lowest product with the learned potential PET-MAD and D3(BJ) (82 atoms): 158 s on 16 vCPUs (AMD EPYC).", "first guesses at the step's saddles with the learned potential PET-MAD and D3(BJ) (82 atoms): 191 s on 16 vCPUs (AMD EPYC).", "relaxations with a learned potential, and not DFT (82 atoms): 24 s on one shared H100.", "checks of the proposed structures with the learned potential PET-MAD and D3(BJ) (82 atoms): 15 s on 8 vCPUs (Intel Xeon).", "r²SCAN+rVV10 relaxation in VASP, by BFGS steps (82 atoms): 1,790 s on 32 vCPUs (Intel Xeon).", "rev-vdW-DF2 single point in VASP, after a rough start in RPBE, 7 runs (80 to 82 atoms): 303 to 654 s each on 16 vCPUs (AMD EPYC, Intel Xeon).", "RPBE single point in VASP, after a rough start in RPBE, 7 runs (80 to 82 atoms): 207 to 521 s each on 16 vCPUs (AMD EPYC, Intel Xeon).", "HSE06-D3(BJ) single point in VASP, after a rough start in RPBE, 7 runs (80 to 82 atoms): 855 to 1,783 s each on 32 vCPUs (AMD EPYC, Intel Xeon).", "rev-vdW-DF2 single point of a molecule in VASP, after a rough start in RPBE (2 atoms): 48 s on 8 vCPUs (AMD EPYC).", "RPBE single point of a molecule in VASP, after a rough start in RPBE (2 atoms): 26 s on 8 vCPUs (AMD EPYC).", "HSE06-D3(BJ) single point of a molecule in VASP, after a rough start in RPBE (2 atoms): 37 s on 8 vCPUs (AMD EPYC).", "r²SCAN+rVV10 force constants by finite differences in VASP, 6 runs (80 to 82 atoms): 6,569 to 14,519 s each on 32 vCPUs (AMD EPYC).", "r²SCAN+rVV10 force constants by finite differences in VASP (2 atoms): 359 s on 8 vCPUs (AMD EPYC)."]}